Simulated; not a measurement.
{"formula": "Cd5OS4", "space_group": "I-4m2", "property": "self-trapping of a carrier as a small polaron", "of": {"carrier": "electron"}, "method": {"name": "r²SCAN supercell at one k-point, searched from several distortions in PBEsol, with the carrier's self-interaction avoided by taking its energy from an orbital of the distorted, neutral cell and its forces from a run with a twentieth of it", "program": "VASP 6.6.1, with our DFT code for the permittivities", "known_error": "In 34 cases in oxides and halides, of which only three were free holes, it agreed with measurement on whether a carrier traps itself."}, "notes": ["A starting distortion around a single atom was calculated for Cd, and for no other element.", "Only a few of the crystal's bonds and sites were distorted, so a trap elsewhere isn't ruled out.", "The remaining notes are on the crystal's structure and ground state.", "The gap of an oxide of Zn, Cd, In or tetravalent Sn in r²SCAN is often half the real one."], "structure": {"cell": {"a": 4.093, "c": 27.639}, "sites": [["Cd", "2a", 0, 0, 0], ["Cd", "4e", 0, 0, 0.2165], ["Cd", "4e", 0, 0, 0.3913], ["O", "2c", 0, 0.5, 0.25], ["S", "4f", 0, 0.5, 0.0543], ["S", "4f", 0, 0.5, 0.6627]], "relaxed_in": "r²SCAN", "starting_structure": "a calculated one, made by putting other elements into a structure from the Materials Project or the Crystallography Open Database and relaxing it with the learned potential PET-OMat"}, "values": {"trapping_energy_eV": 0.0}, "ground_state": {"method": "r²SCAN", "program": "our DFT code", "energy_above_hull_meV_per_atom": 48, "magnetic_order": "none"}, "notes_on_the_results": {"notes": ["The supercell has 90 atoms, and its images lie 12.3 Å apart. In that cell, at one mean-value k-point, away from Γ, VASP relaxed four starting distortions with PBEsol, in which none bound the electron, and then the likeliest of them with r²SCAN. In r²SCAN, at that k-point, the undistorted cell's lowest empty orbital is 47% on S, 44% on Cd and 10% on O, counting only what lies within spheres about the atoms, which would miss much of it if it is s-like.", "No self-trapped electron was found. From the likeliest starting structure it spread too far to count as localised in both functionals, even when the forces that it exerts on the atoms were artificially increased. So the trapping energy is given as 0. A large polaron, wider than the cell, isn't ruled out."]}, "run_times": {"this_property": ["Our DFT code, r²SCAN single point (10 atoms, 49 k-points): 9 s on 4 vCPUs (AMD EPYC).", "Our DFT code, r²SCAN DFPT Γ-point phonons, permittivity and Born charges with their ground state (10 atoms, 128 k-points, further k-points of its own for the field's response): 92 s on 16 vCPUs (AMD EPYC)."]}}